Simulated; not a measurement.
{"formula": "C8H15N5O8", "space_group": "P-1", "property": "band gap", "method": {"name": "HSE06, without phonons or spin–orbit coupling, but for the values that name the coupling", "program": "dft", "known_error": "In our tests on crystals of molecules or rare-gas atoms, HSE06's gap was 2 to 4.6 eV narrower than our G₀W₀'s and 3.8 narrower than one measured band gap, though 0.3 above one edge of absorption."}, "notes": ["Coordinates of k are in the reciprocal axes of the conventional cell."], "values": {"band_gap_eV": 4.79, "gap_type": "indirect, but nearly direct", "valence_top_at": "zone-boundary point k = (−0.5, 0.5, 0.5)", "conduction_bottom_at": "zone-boundary point k = (0.5, 0, 0)", "least_direct_gap_eV": 4.81, "least_direct_gap_at": "zone-boundary point k = (0.5, 0, −0.5)", "band_gap_with_spin_orbit_eV": 4.79}, "structure": {"cell": {"a": 5.063, "b": 10.043, "c": 12.134, "alpha": 98.04, "beta": 97.2, "gamma": 100.46}, "sites": [["C", "2i", 0.0741, 0.0871, 0.2354], ["C", "2i", 0.0949, 0.7217, 0.1157], ["C", "2i", 0.0989, 0.4148, 0.2741], ["C", "2i", 0.0942, 0.8149, 0.4293], ["C", "2i", 0.2024, 0.7919, 0.2378], ["C", "2i", 0.3134, 0.1421, 0.1764], ["C", "2i", 0.3658, 0.8165, 0.4983], ["C", "2i", 0.3685, 0.4928, 0.2459], ["H", "2i", 0.0691, 0.2358, 0.5314], ["H", "2i", 0.1188, 0.3274, 0.7139], ["H", "2i", 0.0747, 0.9217, 0.4298], ["H", "2i", 0.1264, 0.018, 0.9175], ["H", "2i", 0.1802, 0.7259, 0.9577], ["H", "2i", 0.2352, 0.6364, 0.5622], ["H", "2i", 0.2464, 0.4292, 0.0756], ["H", "2i", 0.2967, 0.0401, 0.801], ["H", "2i", 0.3209, 0.731, 0.7829], ["H", "2i", 0.403, 0.6121, 0.451], ["H", "2i", 0.4067, 0.8426, 0.0626], ["H", "2i", 0.3839, 0.8836, 0.5787], ["H", "2i", 0.4273, 0.4682, 0.8817], ["H", "2i", 0.4291, 0.3105, 0.422], ["H", "2i", 0.4669, 0.146, 0.5448], ["O", "2i", 0.0687, 0.656, 0.8092], ["O", "2i", 0.073, 0.4266, 0.375], ["O", "2i", 0.0832, 0.121, 0.3373], ["O", "2i", 0.1145, 0.3684, 0.9084], ["O", "2i", 0.3132, 0.11, 0.0755], ["O", "2i", 0.4077, 0.8847, 0.2606], ["O", "2i", 0.454, 0.4391, 0.6766], ["O", "2i", 0.4933, 0.7761, 0.7517], ["N", "2i", 0.0538, 0.7462, 0.3127], ["N", "2i", 0.1307, 0.9985, 0.8336], ["N", "2i", 0.2415, 0.7664, 0.0406], ["N", "2i", 0.394, 0.6785, 0.5233], ["N", "2i", 0.3959, 0.4818, 0.1383]], "relaxed_in": "r²SCAN+rVV10", "starting_structure": "a measured one from the Crystallography Open Database"}, "ground_state": {"method": "r²SCAN+rVV10", "program": "dft", "energy_above_hull_meV_per_atom": 106, "band_gap_eV": 3.48, "magnetic_order": "none"}, "notes_on_the_results": {"notes": ["Spin–orbit coupling doesn't change the gap in r²SCAN on this structure, and so is taken not to change HSE06's."]}, "run_times": {"this_property": ["HSE06 single point with band energies (72 atoms, 12 k-points, bands at 4 k-points): 35 s on 32 vCPUs (Intel Xeon).", "r²SCAN single point, 2 runs (72 atoms): 6 s (20 k-points) and 24 s (81 k-points) on 16 vCPUs (AMD EPYC).", "r²SCAN single point with band energies, 2 runs (72 atoms, 20 k-points): 11 s (bands at 37 k-points) and 35 s (bands at 82 k-points) on 16 vCPUs.", "r²SCAN+SOC single point with band energies (72 atoms, 20 k-points, with a search for the band edges over many further k-points): 32 s on 16 vCPUs (AMD EPYC).", "Together these used 47 vCPU-minutes.", "Of these, the runs added for a study of the band edges with spin–orbit coupling (methods run: r²SCAN, r²SCAN+SOC) used 29 vCPU-minutes.", "A calculation may also rest on runs that weren't added for it."]}}